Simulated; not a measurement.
{"formula": "La2ScZn3", "space_group": "P6_3/mmc", "property": "electric field gradients and quadrupole couplings", "method": {"name": "r²SCAN", "program": "dft", "known_error": "In our tests on 74 crystals, 83 quadrupole couplings of various elements lay typically 10% from the measured ones, and within 25% four times in five, though small ones can be far off."}, "notes": ["The gradients are for atoms at rest. Vzz is the tensor's principal value of largest size. A coupling is the size of eQVzz/h, for the isotope's tabulated quadrupole moment Q (Stone, IAEA, INDC(NDS)-0833, 2021)."], "caution": "Some of these results are doubtful; see the notes after them.", "structure": {"cell": {"a": 5.898, "c": 9.151}, "sites": [["La", "4f", "1/3", "2/3", 0.0731], ["Sc", "2a", 0, 0, 0], ["Zn", "6h", 0.8224, 0.6448, 0.25]], "relaxed_in": "r²SCAN", "starting_structure": "a calculated one from the Alexandria database"}, "values": {"sites": {"La": {"Vzz_1e21_V_per_m2": 9.47, "asymmetry": 0.0, "isotope": "139La", "quadrupole_coupling_size_MHz": 47.2, "highest_NQR_line_MHz": 10.1}, "Sc": {"Vzz_1e21_V_per_m2": -0.45, "asymmetry": 0.0, "Vzz_axis": "along c", "isotope": "45Sc", "quadrupole_coupling_size_MHz": 2.41, "highest_NQR_line_MHz": 0.516}, "Zn": {"Vzz_1e21_V_per_m2": 3.69, "asymmetry": 0.6, "isotope": "67Zn", "quadrupole_coupling_size_MHz": 10.9, "highest_NQR_line_MHz": 3.08}}}, "ground_state": {"method": "r²SCAN", "program": "dft", "energy_above_hull_meV_per_atom": 88, "magnetic_order": "none"}, "notes_on_the_results": {"notes": ["At Sc, a coarser mesh of k-points changes the gradient by 11%.", "At La and Zn, a coarser mesh of k-points may change the gradient by up to a quarter, or by 0.04 × 10²¹ V/m² where it is small."]}, "run_times": {"this_property": ["r²SCAN single point with electric field gradients (12 atoms, 847 k-points): 12 s on 16 vCPUs (AMD EPYC).", "r²SCAN single point with electric field gradients (12 atoms, 486 k-points): 23 s on 4 vCPUs (AMD EPYC).", "Together these used 4.7 vCPU-minutes."]}}